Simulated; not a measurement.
{"formula": "ScPaCl6", "space_group": "C2/m", "property": "magnetic ground state among collinear orders", "method": {"name": "r²SCAN+rVV10", "program": "dft", "known_error": "On compounds of Ce, Yb and the actinides in our tests, it told rightly whether a magnet has a net moment or is an antiferromagnet in 29 of 41, and gave moments to 30 of 43 that have no magnetic order. Its competing phases and elements may have used any of our builds. Put on one zero, their energies agreed within 0.13 meV per atom in nine of ten, but about one magnetic run in fifty ended in another state."}, "notes": ["The moments are spins alone, and a site's is that within a sphere whose radius is about 0.4 of its atom's shortest bond.", "The values with spin–orbit coupling rest on a further run, with no atom moved and the spins started along c. All the others leave it out.", "Few compounds of Pa have been made, so a missing competing phase is likelier than usual.", "A partly filled 5f shell has several states in r²SCAN, and a calculation can end in one that is up to 0.1 eV per atom above the lowest, with another gap and another ranking of the magnetic orders.", "The moments on protactinium are the spins alone, without the orbital moment, which opposes the spin and is usually as large or larger. The real moments on protactinium, and their order, may be quite different, or they may vanish.", "r²SCAN puts the filled 5f levels of protactinium too high and the empty ones too low, so the real gap may be much wider than r²SCAN's, as it was by 1.5 to 2 eV in our tests of three dioxides."], "caution": "Some of these results are doubtful; see the notes after them.", "values": {"magnetic_order": "antiferromagnetic", "kind_of_order_is_decided_in_this_method": true, "net_moment_μB_per_formula_unit": 0.0, "site_moments_μB": {"Sc": [0.33, -0.33], "Pa": [1.26, -1.26]}, "with_spin_orbit": {"sizes_of_spin_moments_μB": {"Sc": 0.34, "Pa": 1.16}}, "without_it_on_the_same_k_points": {"sizes_of_spin_moments_μB": {"Sc": 0.33, "Pa": 1.25}}, "list_of_orders": [{"order": "the ground state's order (spins opposed in all of the Pa–Pa pairs at 6.39 Å, none at 6.45 Å and none at 6.48 Å)", "energy_meV_per_magnetic_atom": -1.8}, {"order": "spins opposed in half of the Pa–Pa pairs at 6.39 Å, none at 6.45 Å and none at 6.48 Å", "energy_meV_per_magnetic_atom": -1.0}, {"order": "spins opposed in half of the Pa–Pa pairs at 6.39 Å, all at 6.45 Å and all at 6.48 Å", "energy_meV_per_magnetic_atom": -0.6}, {"order": "parallel spins", "energy_meV_per_magnetic_atom": 0}]}, "structure": {"cell": {"a": 6.478, "b": 11.006, "c": 6.453, "beta": 108.27}, "sites": [["Sc", "2a", 0, 0, 0], ["Pa", "2d", 0, 0.5, 0.5], ["Cl", "4i", 0.2487, 0, 0.7639], ["Cl", "8j", 0.2294, 0.1637, 0.2399]], "relaxed_in": "r²SCAN+rVV10", "starting_structure": "a calculated one from the Alexandria database"}, "ground_state": {"method": "r²SCAN+rVV10", "program": "dft", "energy_above_hull_meV_per_atom": 66}, "notes_on_the_results": {"notes": ["By their coarse meshes of k-points, the list's energies can be several meV off.", "Spins are opposed in all of the Pa–Pa pairs at 6.39 Å and in none at 6.45 Å. The spins form alternating (010) layers, 5.5 Å apart. The pairs that Cl bridges at over 140° are Pa–Cl–Sc at 5.24 Å (178°), all parallel. With its spins parallel, the net moment is 2.00 μB per formula unit, which counts the spin outside the spheres too.", "This is the lowest state found from 13 collinear starts. The list's distances and energies, per Pa, are from rougher runs with fewer k-points, on the structure relaxed from parallel spins. With the two compared states relaxed and with the full k-points, this state lies 1.7 meV per Pa below parallel spins. The list leaves out further states, from +127 up."]}}